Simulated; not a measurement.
{"material": "amorphous SiO₂/largely crystalline HfO₂ with an oxide layer of Eu, at 3.6×10¹⁴ cations/cm²", "family": "thinner and thicker dipole layers between amorphous silica and largely crystalline hafnia", "design": {"dopant": "Eu", "codopant": null, "share": 50, "cations": 4}, "added_cations_1e14_per_cm2": {"Eu": 3.63}, "method": "Learned potentials made this structure. NEP89 quenched the two films, and PET-MAD relaxed them, and then, with every mass set to 25 u, melted the middle of the stack at 5000 K, held it at 3200 K for 4.5 ps, cooled it to 1400 K in 9 ps and then to 100 K, and relaxed it. r²SCAN in VASP at 420 eV (PAW, Γ point, dipole correction) then relaxed it for up to 12 steps, towards 0.12 eV/Å. Atoms tagged 0 stayed where the potentials put them, and those tagged 2 moved as one body. A threshold shift is the vacuum step of a blank, which is the same stack with a layer of HfO₂, less this stack's. The learned potential is poor for open 4f shells, so it melted Y in place of Eu, and only the DFT relaxation tells the two apart. There Eu is trivalent, with its 4f electrons held in the core, so their levels are left out of the gap. Our DFT code has no PAW file of Eu, Gd or Yb with 4f in the core, so VASP calculated these cells. The undoped ones are our DFT code's. The blank's layer has as many cations as this one. What HSE06 adds to the blank is taken from a blank with eight. No cell was tested for whether bonds still join the silica to the hafnia.", "check_against_measurements": "At this dose the method failed its check. With La, Al and Y, mean shifts from the blank were 0.165 V off, where predicting no shift gives 0.166, though the three came out in the measured order. From the stack with no layer, which wasn't the check's zero, they were 0.05 V off. The measured values were interpolated or scaled from other doses, and the other elements and quantities are unchecked at this one. No measured shift was compared for Eu.", "limits": "There is no silicon channel, gate metal or fixed charge, and the layer was put at the interface by hand. The potentials have no explicit long-range electrostatics. PET-MAD's energies favour large dipoles more than r²SCAN's do, so it probably exaggerates differences between layers. The slab's free faces can set its gap. The melt's height is fixed by an assumed volume for each oxide, which the added thickness mostly repeats.", "note": "This is one small glass. Its step scatters from glass to glass by 0.6 to 1.2 V, depending on the layer, so only the mean of many is a prediction. A state's shares are of its weight inside VASP's PAW spheres, and another division would give other shares.", "zero_of_the_shifts": "The blank only adds HfO₂ to HfO₂, which should shift nothing, yet its vacuum step lies 0.21 ± 0.05 V from that of the stack with no layer, for an unknown cause. So the zero of these shifts is unsure by about that much, and those from the blank were mostly more negative than the measured ones.", "threshold_shift_of_all_cells_V": {"mean": -0.26, "standard_error": 0.078, "cells": 127, "mean_from_the_stack_with_no_layer": -0.049}, "r2SCAN": {"vacuum_step_hafnia_less_silica_eV": -1.973, "slab_gap_eV": 3.796, "highest_filled_state_shares": {"Si": 0.01, "O": 0.95, "Hf": 0.02, "Eu": 0.03}, "lowest_empty_state_shares": {"Si": 0.0, "O": 0.14, "Hf": 0.86, "Eu": 0.0}, "threshold_shift_V": 0.371, "largest_force_left_eV_per_angstrom": 0.627, "dopants": {"Eu": {"effective_coordination_number": 5.3, "oxygen_bond_angstrom": 2.316, "share_of_its_oxygens_on_Si": 0.53, "share_of_its_oxygens_on_Hf": 0.58}}, "Si_O_Si_bridges": 42, "oxygens_on_one_Si": 12, "O_O_bonds": 0}, "structure_from_the_learned_potentials": {"cell_angstrom": [10.5, 10.5, 28.0], "elements": "Si Si O O Si O O Si O Si Si Si O O O O Si Si O O O O Si O O O O O Si O Si O O O O O Si O Si O Si O O O O O O O O O Si O Si Si Si Si O Si O O O O O Si Si O O O O O O Si O O O O O O Hf O O O O O Hf O O Hf O Hf O O Hf O O O Hf Hf O Hf Hf O O Hf O O O O Hf Hf O Hf Hf Hf O O O O Hf O O O O O O O Hf O Hf Hf O O Hf O O O O Hf Hf Hf O Hf O O Eu Eu Eu O Eu O O O O O", "tags": "1001111011100101110100101010010110101001110001111110100011100001001110101122122121122222211111211212222112122221212111122211111121222121212111221111111111", "positions_angstrom": [[8.98, 6.646, 15.475], [10.06, 7.42, 6.463], [2.42, 7.739, 7.602], [3.475, 8.067, 9.943], [0.346, 0.86, 13.137], [0.75, 3.38, 9.711], [6.456, 4.155, 10.524], [6.4, 3.985, 7.01], [5.554, 9.417, 10.157], [2.959, 1.575, 12.098], [6.736, 4.478, 13.283], [7.18, 6.887, 6.157], [9.618, 8.591, 7.515], [4.567, 1.416, 12.317], [2.889, 2.609, 8.526], [0.68, 9.555, 10.218], [10.29, 3.292, 11.01], [7.838, 4.426, 9.761], [6.654, 5.325, 6.067], [0.096, 4.545, 11.981], [2.307, 5.9, 5.806], [6.117, 7.909, 5.426], [5.224, 5.06, 11.002], [0.992, 3.598, 7.0], [4.001, 4.366, 10.207], [8.722, 7.001, 5.597], [9.9, 7.457, 11.628], [6.251, 1.048, 8.573], [8.091, 9.01, 7.88], [5.288, 4.945, 12.644], [3.432, 8.661, 8.452], [2.425, 0.999, 10.667], [2.014, 0.747, 13.203], [0.709, 1.144, 8.447], [8.819, 3.286, 10.341], [4.889, 4.062, 7.579], [8.436, 6.683, 11.552], [2.571, 5.163, 8.28], [4.986, 8.916, 6.051], [1.718, 8.404, 12.385], [1.622, 0.174, 9.482], [10.166, 9.961, 12.66], [0.806, 8.001, 5.559], [0.138, 6.085, 7.224], [6.625, 2.439, 6.428], [6.573, 0.412, 13.732], [6.886, 0.931, 11.143], [7.417, 7.884, 11.781], [10.419, 1.986, 12.015], [8.422, 5.902, 10.11], [4.862, 8.098, 10.792], [2.778, 10.134, 8.444], [0.361, 8.795, 11.678], [1.266, 2.675, 8.334], [3.678, 4.028, 8.646], [6.469, 0.862, 6.949], [5.417, 6.589, 10.536], [6.207, 1.431, 12.552], [7.512, 9.666, 16.986], [7.447, 4.266, 8.209], [7.717, 10.283, 6.892], [4.834, 8.659, 7.658], [3.55, 8.438, 5.365], [6.657, 0.042, 9.823], [1.484, 5.181, 7.054], [7.299, 7.582, 7.642], [2.633, 3.125, 12.396], [7.945, 9.649, 9.357], [10.406, 1.335, 14.652], [5.354, 0.035, 6.024], [4.706, 8.382, 12.363], [2.321, 7.546, 5.987], [5.096, 8.165, 14.994], [4.952, 9.964, 16.825], [3.586, 4.35, 22.584], [6.031, 7.845, 22.632], [7.663, 0.884, 18.968], [6.351, 6.093, 20.82], [7.468, 0.845, 21.1], [2.481, 7.827, 18.997], [3.63, 6.09, 20.624], [1.118, 3.904, 15.055], [5.12, 4.369, 18.663], [8.885, 9.592, 20.623], [7.469, 4.344, 21.106], [8.839, 7.845, 22.581], [3.585, 0.846, 22.575], [2.22, 7.842, 21.102], [6.026, 0.84, 22.625], [1.59, 4.358, 16.997], [7.902, 2.503, 16.821], [10.056, 0.608, 18.093], [8.811, 9.548, 18.522], [6.89, 4.405, 14.924], [8.833, 0.847, 22.576], [2.673, 2.627, 16.918], [1.219, 7.617, 17.341], [10.133, 6.092, 22.209], [10.252, 7.573, 15.945], [2.22, 4.344, 21.106], [4.884, 9.591, 22.203], [6.35, 2.595, 20.818], [1.105, 9.593, 20.822], [6.54, 4.347, 17.015], [7.882, 5.458, 12.609], [6.03, 4.34, 22.635], [2.136, 9.408, 16.876], [8.878, 2.598, 20.624], [4.882, 6.091, 22.211], [2.216, 0.845, 21.104], [3.629, 2.601, 20.625], [9.053, 6.242, 18.597], [7.471, 7.842, 21.105], [3.92, 2.648, 18.515], [1.101, 6.092, 20.815], [10.46, 3.066, 17.22], [7.72, 7.616, 15.114], [5.556, 6.098, 16.94], [9.039, 2.426, 18.477], [8.837, 4.35, 22.581], [3.633, 9.59, 20.619], [1.1, 2.593, 20.814], [2.434, 0.849, 18.886], [4.998, 0.888, 18.848], [2.547, 4.322, 18.914], [0.334, 5.687, 17.925], [1.629, 4.56, 13.252], [8.27, 5.827, 16.801], [10.132, 9.592, 22.211], [4.049, 6.139, 18.475], [0.781, 7.841, 22.631], [0.776, 0.845, 22.633], [4.882, 2.593, 22.21], [4.923, 7.992, 18.419], [0.78, 4.341, 22.632], [7.976, 4.321, 18.846], [3.589, 7.844, 22.574], [3.66, 9.679, 18.438], [10.131, 2.594, 22.208], [6.076, 8.093, 16.64], [5.365, 2.628, 16.909], [6.288, 0.874, 17.32], [6.356, 9.592, 20.812], [8.879, 6.095, 20.623], [1.232, 0.986, 16.75], [3.163, 8.032, 13.817], [9.338, 3.327, 15.11], [6.91, 2.877, 12.92], [6.644, 8.784, 13.493], [7.698, 7.78, 18.951], [2.684, 6.16, 16.901], [9.564, 5.425, 14.639], [2.712, 6.036, 13.701], [10.198, 8.087, 18.593]]}, "structure_after_r2SCAN": {"cell_angstrom": [10.5, 10.5, 28.0], "elements": "Si Si O O Si O O Si O Si Si Si O O O O Si Si O O O O Si O O O O O Si O Si O O O O O Si O Si O Si O O O O O O O O O Si O Si Si Si Si O Si O O O O O Si Si O O O O O O Si O O O O O O Hf O O O O O Hf O O Hf O Hf O O Hf O O O Hf Hf O Hf Hf O O Hf O O O O Hf Hf O Hf Hf Hf O O O O Hf O O O O O O O Hf O Hf Hf O O Hf O O O O Hf Hf Hf O Hf O O Eu Eu Eu O Eu O O O O O", "tags": "1001111011100101110100101010010110101001110001111110100011100001001110101122122121122222211111211212222112122221212111122211111121222121212111221111111111", "positions_angstrom": [[9.51, 6.914, 14.898], [10.06, 7.42, 6.463], [2.42, 7.739, 7.602], [3.438, 8.066, 9.944], [0.309, 0.74, 12.918], [0.694, 3.39, 9.702], [6.536, 4.282, 10.521], [6.4, 3.985, 7.01], [5.512, 9.452, 10.005], [2.93, 1.674, 12.038], [6.776, 4.625, 13.062], [7.18, 6.887, 6.157], [9.618, 8.591, 7.515], [4.532, 1.565, 12.393], [2.889, 2.609, 8.526], [0.778, 9.484, 10.222], [10.174, 2.971, 10.892], [7.918, 4.357, 9.713], [6.654, 5.325, 6.067], [-0.251, 3.952, 12.182], [2.307, 5.9, 5.806], [6.117, 7.909, 5.426], [5.266, 5.18, 10.89], [0.992, 3.598, 7.0], [4.059, 4.396, 10.176], [8.722, 7.001, 5.597], [10.2, 7.254, 11.565], [6.251, 1.048, 8.573], [8.091, 9.01, 7.88], [5.322, 5.131, 12.533], [3.432, 8.661, 8.452], [2.494, 0.962, 10.645], [1.977, 0.861, 13.182], [0.709, 1.144, 8.447], [8.724, 3.038, 10.184], [4.889, 4.062, 7.579], [8.653, 6.661, 11.374], [2.571, 5.163, 8.28], [4.986, 8.916, 6.051], [1.947, 8.389, 12.393], [1.637, 0.163, 9.476], [10.256, 9.733, 12.659], [0.806, 8.001, 5.559], [0.138, 6.085, 7.224], [6.625, 2.439, 6.428], [6.556, 0.745, 13.993], [6.806, 0.735, 11.319], [7.701, 7.932, 11.432], [10.398, 1.509, 11.548], [8.717, 5.739, 10.016], [4.866, 8.151, 10.704], [2.778, 10.134, 8.444], [0.576, 8.661, 11.658], [1.266, 2.675, 8.334], [3.678, 4.028, 8.646], [6.469, 0.862, 6.949], [5.474, 6.677, 10.367], [6.161, 1.554, 12.636], [7.903, 9.89, 16.358], [7.447, 4.266, 8.209], [7.717, 10.283, 6.892], [4.834, 8.659, 7.658], [3.55, 8.438, 5.365], [6.664, 0.052, 9.823], [1.484, 5.181, 7.054], [7.299, 7.582, 7.642], [2.506, 3.224, 12.125], [7.966, 9.692, 9.352], [10.263, 1.418, 14.284], [5.354, 0.035, 6.024], [4.889, 8.466, 12.272], [2.321, 7.546, 5.987], [5.61, 8.093, 14.661], [5.326, 10.065, 16.256], [3.908, 4.577, 21.974], [6.353, 8.072, 22.022], [7.971, 1.064, 18.36], [6.673, 6.32, 20.21], [7.79, 1.072, 20.49], [2.812, 8.093, 18.453], [3.952, 6.317, 20.014], [1.255, 3.81, 14.643], [5.408, 4.522, 18.188], [9.207, 9.819, 20.013], [7.79, 4.571, 20.496], [9.161, 8.072, 21.971], [3.907, 1.073, 21.965], [2.541, 8.069, 20.492], [6.348, 1.067, 22.015], [1.921, 4.611, 16.451], [8.236, 2.734, 16.284], [10.375, 0.812, 17.421], [9.158, 9.82, 17.916], [7.093, 4.607, 14.644], [9.154, 1.074, 21.966], [3.057, 2.921, 16.294], [1.586, 7.886, 16.86], [10.455, 6.32, 21.599], [10.743, 7.865, 15.385], [2.541, 4.571, 20.496], [5.206, 9.818, 21.593], [6.672, 2.822, 20.208], [1.427, 9.82, 20.212], [6.866, 4.488, 16.668], [7.996, 5.536, 12.467], [6.352, 4.567, 22.025], [2.537, 9.626, 16.261], [9.2, 2.825, 20.014], [5.204, 6.318, 21.601], [2.538, 1.072, 20.494], [3.951, 2.828, 20.015], [9.424, 6.477, 17.999], [7.793, 8.069, 20.495], [4.241, 2.801, 17.925], [1.422, 6.319, 20.204], [10.874, 3.362, 16.922], [8.229, 7.826, 14.564], [6.032, 6.293, 16.639], [9.385, 2.598, 17.897], [9.159, 4.577, 21.971], [3.954, 9.817, 20.009], [1.421, 2.82, 20.204], [2.803, 1.096, 18.323], [5.348, 1.074, 18.146], [2.861, 4.558, 18.32], [0.736, 5.996, 17.375], [1.56, 4.732, 12.983], [8.814, 5.986, 16.167], [10.454, 9.819, 21.601], [4.393, 6.334, 17.936], [1.103, 8.068, 22.021], [1.097, 1.072, 22.023], [5.203, 2.82, 21.6], [5.23, 8.216, 17.948], [1.102, 4.568, 22.022], [8.299, 4.563, 18.29], [3.91, 8.071, 21.964], [4.006, 9.928, 17.838], [10.452, 2.82, 21.598], [6.523, 8.268, 16.327], [5.694, 2.849, 16.364], [6.62, 1.062, 16.54], [6.677, 9.818, 20.202], [9.2, 6.322, 20.013], [1.538, 1.332, 15.957], [3.45, 7.967, 13.894], [9.403, 3.579, 14.364], [6.928, 3.008, 12.738], [6.996, 9.053, 13.142], [8.011, 7.996, 18.278], [3.072, 6.456, 16.35], [10.191, 5.732, 14.031], [2.844, 5.956, 13.611], [10.507, 8.322, 18.049]]}, "run_times": ["melt and quench of 2 cells with the learned potential PET-MAD, 64 runs (154 atoms): 1,886 to 5,614 s each on 4 vCPUs (AMD EPYC, Intel Xeon).", "r²SCAN relaxation in VASP, 127 runs (154 atoms): 874 to 3,984 s each on 16 vCPUs (AMD EPYC, Intel Xeon).", "HSE06 single point in VASP, 4 runs (154 atoms): 1,485 to 1,872 s each on 16 vCPUs (AMD EPYC, Intel Xeon)."]}